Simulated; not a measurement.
{"formula": "H3PO4", "space_group": "P2_1/c", "property": "Bader charges", "method": {"name": "r²SCAN+rVV10, with Bader's analysis of the density", "program": "our DFT code", "known_error": "In our tests on over 100 crystals, our DFT code's and VASP's mean charges of an element differed by 0.01 e in the median, and by about 0.3 e at most, in perchlorates, where our DFT code's match a calculation with all the electrons."}, "notes": ["Sites are numbered by element in the order of the structure's list, and are given only where an element's atoms differ by 0.05 e or more.", "A Bader charge is not an oxidation state: in a salt it's usually smaller, and in an alloy it also counts how the atoms share the space.", "Our own script averages the atoms' charges, and gives any maximum of the density on a bond between two like atoms of a non-metal or metalloid to those atoms.", "The remaining notes are on the crystal's structure and ground state.", "In a crystal of molecules, the gap in r²SCAN+rVV10 was typically 35 to 45% narrower than by G₀W₀ in our tests."], "structure": {"cell": {"a": 5.626, "b": 4.752, "c": 11.34, "beta": 94.64}, "sites": [["H", "4e", 0.0297, 0.1471, 0.3235], ["H", "4e", 0.226, 0.0607, 0.962], ["H", "4e", 0.355, 0.0174, 0.6731], ["P", "4e", 0.2936, 0.6857, 0.8628], ["O", "4e", 0.1841, 0.113, 0.3747], ["O", "4e", 0.2098, 0.6799, 0.2467], ["O", "4e", 0.2231, 0.6442, 0.4722], ["O", "4e", 0.4321, 0.155, 0.6196]], "relaxed_in": "r²SCAN+rVV10", "starting_structure": "a calculated one from the Materials Project"}, "values": {"mean_charges_e": {"H": 0.68, "P": 3.89, "O": -1.48}, "charges_of_unlike_sites_e": {"O1": -1.48, "O2": -1.53, "O3": -1.44, "O4": -1.48}, "mean_basin_volumes_Å3": {"H": 1.4, "P": 2.8, "O": 17.1}}, "ground_state": {"method": "r²SCAN+rVV10", "program": "our DFT code", "energy_above_hull_meV_per_atom": 0, "magnetic_order": "none"}, "run_times": {"this_property": ["Our DFT code, r²SCAN+rVV10 single point with Bader charges (32 atoms, 128 k-points): 24 s on 16 vCPUs (AMD EPYC)."]}}